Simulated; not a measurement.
{"material": "amorphous Si₈₇Ge₇Al₆ oxide", "family": "silicate glasses and oxynitrides", "design": {"base": "Si", "second": "Al", "second_percent": 6, "third": "Ge", "third_percent": 7, "fourth": null, "fourth_percent": 0, "nitrogen": 0}, "nominal_atomic_percent": {"Al": 2.02, "Ge": 2.36, "O": 66.33, "Si": 29.29}, "method": "One cell of this glass, which learned potentials quenched from the melt and DFT then relaxed. One cell's values scatter about the glass's. Springs kept the hot anions from pairing. So fast a quench leaves more disorder than a real glass has, and the composition may really crystallise or unmix. VASP then calculated the cells in r²SCAN+rVV10 at one k-point, without spin. A cell counts as relaxed if no force is over 0.15 eV/Å. A learned potential proposes how the ions follow a strain or a field, and directions in which it slides are pinned. That can leave one cell's modulus a fifth too high. The moduli are Voigt's averages, an upper bound. Neighbours are counted within 1.32 times the cation's usual distance to its three nearest anions, and their means are over the cations. The mean bond length averages each kind of bond's median. The formation energy is from the elements' crystals and molecules, whose runs had their own cutoff and k-meshes, with no correction. The electrons' responses are plain r²SCAN's. The spectrum is of independent electrons on a finer mesh, with the empty bands raised by HSE06's shift. Tauc's line is fitted where α is 30,000 to 200,000 per cm, and no gap is given where it ends well below the cells' lowest transitions. The index is at 633 nm, from ε∞ in a finite field, with that spectrum's dispersion.", "check_against_measurements": {"summary": "Against measurements on dense films and bulk glasses of oxides and oxynitrides, this method's mean error, and its root-mean-square error in a change, were: density 1% low and 5% (45 cases); Young's modulus 18% low and 21% (29 cases); index 1% high and 3% (34 cases); dielectric constant κ 3% low and 37% (76 cases); Tauc gap 13% low and 23% (31 cases, and 1 with no value). Over amorphous materials of all sorts, they were 1% high and 2% for 50 bond lengths, and 1% high and 13% for 53 coordination numbers. No formation energy or thermal conductivity was compared.", "properties": {"density": {"bar": "met", "least_change_taken_as_resolved": "12%"}, "Young's modulus": {"bar": "missed, with an error in a change of 21% (23% among films), against a bar of 11% and 64% for predicting no change", "least_change_taken_as_resolved": "26%"}, "refractive index": {"bar": "missed, with an error in a change of 4.1% among films, against a bar of 3.5% and 19% for predicting no change", "least_change_taken_as_resolved": "7%"}, "dielectric constant κ": {"bar": "missed, with an error in a change of 37% (45% among films), against a bar of 15% and 90% for predicting no change", "least_change_taken_as_resolved": "45%"}, "Tauc gap": {"bar": "missed, with an error in a change of 23%, against a bar of 9% and 39% for predicting no change", "least_change_taken_as_resolved": "26%"}, "mean bond length": {"bar": "missed, with an error in a change of 2.7% among films, against a bar of 2% and 22% for predicting no change", "least_change_taken_as_resolved": "4%"}, "mean coordination number": {"bar": "missed, with an error in a change of 13% (15% among films), against a bar of 10% and 69% for predicting no change", "least_change_taken_as_resolved": "17%"}}}, "atoms_in_the_cell": {"Al": 2, "Ge": 3, "O": 67, "Si": 29}, "density_g_per_cm3": 2.418, "youngs_modulus_gpa": 72.756, "mean_coordination": 4.029, "mean_bond_length_angstrom": 1.639, "formation_energy_ev_per_atom": -2.878, "bulk_modulus_gpa": 41.52, "shear_modulus_gpa": 30.116, "failures": [], "structure_from_the_learned_potential": {"cubic_cell_side_angstrom": 11.435, "positions_angstrom": {"Al": [[9.522, 10.043, 2.731], [2.96, 11.369, 3.427]], "Ge": [[7.151, 5.21, 9.261], [6.599, 9.042, 10.864], [3.439, 0.667, 0.75]], "O": [[3.596, 2.319, 1.441], [2.4, 6.617, 1.391], [10.593, 7.778, 10.339], [7.998, 3.724, 8.966], [0.074, 3.464, 0.752], [3.601, 5.998, 10.575], [5.695, 3.937, 5.633], [3.957, 5.68, 6.233], [5.202, 0.926, 6.783], [4.381, 11.186, 2.289], [8.268, 2.639, 3.843], [9.904, 4.771, 7.451], [0.367, 9.622, 9.104], [4.558, 3.439, 7.804], [6.484, 0.831, 4.602], [0.613, 8.412, 4.68], [5.862, 1.539, 9.147], [1.093, 5.34, 10.795], [11.178, 6.517, 2.944], [3.779, 6.849, 3.769], [10.535, 3.886, 9.799], [8.43, 6.352, 9.612], [8.975, 11.005, 1.383], [3.957, 8.677, 1.924], [10.253, 3.917, 4.987], [1.505, 2.856, 9.945], [11.396, 0.911, 0.788], [5.873, 9.466, 3.569], [7.005, 1.128, 2.01], [9.816, 2.168, 7.904], [6.285, 10.319, 9.71], [11.204, 10.578, 2.799], [2.598, 10.194, 4.543], [9.49, 8.412, 2.237], [6.236, 5.595, 3.746], [4.912, 0.452, 11.304], [1.198, 10.087, 6.718], [6.116, 5.551, 7.857], [7.332, 7.785, 4.837], [10.777, 2.285, 3.018], [3.26, 1.571, 3.948], [1.609, 5.982, 4.855], [10.553, 6.458, 5.527], [10.269, 11.062, 7.386], [3.831, 4.181, 3.554], [0.877, 0.651, 8.578], [6.235, 9.703, 0.997], [9.98, 1.332, 5.386], [9.463, 6.338, 0.698], [8.629, 6.094, 3.13], [8.438, 10.139, 4.104], [7.544, 0.807, 10.923], [8.236, 8.539, 10.991], [2.06, 11.349, 1.859], [6.564, 10.097, 5.975], [3.29, 1.383, 8.553], [7.875, 0.755, 6.888], [9.15, 2.212, 0.952], [1.736, 7.873, 10.577], [4.984, 6.352, 1.343], [2.323, 0.534, 10.837], [6.115, 5.118, 10.671], [0.413, 9.776, 0.318], [2.82, 8.033, 5.984], [5.572, 7.691, 10.497], [5.685, 2.877, 3.246], [8.148, 5.429, 5.601]], "Si": [[9.159, 7.22, 10.789], [3.059, 6.619, 5.229], [9.733, 6.866, 2.228], [0.457, 3.87, 10.666], [0.402, 8.791, 10.467], [0.271, 6.839, 4.453], [3.755, 7.082, 2.165], [5.377, 4.325, 4.116], [6.535, 0.273, 6.128], [9.483, 0.95, 6.894], [6.975, 1.786, 3.446], [5.071, 4.703, 6.945], [7.604, 6.288, 4.336], [1.984, 1.376, 9.491], [5.163, 9.731, 2.177], [10.703, 2.23, 1.394], [0.47, 10.952, 1.424], [3.9, 2.643, 2.983], [5.088, 6.281, 11.143], [9.572, 3.623, 8.543], [1.783, 9.213, 5.495], [6.133, 0.422, 10.268], [7.125, 9.383, 4.606], [0.327, 10.705, 7.929], [8.218, 0.874, 0.939], [9.719, 5.138, 5.903], [9.842, 2.525, 4.307], [2.171, 6.452, 11.202], [4.73, 1.837, 8.042]]}}, "structure_relaxed_by_dft": {"cubic_cell_side_angstrom": 11.401, "positions_angstrom": {"Al": [[9.497, 10.01, 2.729], [2.962, 11.343, 3.42]], "Ge": [[7.131, 5.189, 9.241], [6.584, 9.01, 10.812], [3.44, 0.667, 0.747]], "O": [[3.581, 2.332, 1.427], [2.386, 6.591, 1.386], [10.585, 7.734, 10.334], [7.964, 3.698, 8.928], [0.095, 3.464, 0.767], [3.6, 5.952, 10.548], [5.685, 3.913, 5.627], [3.953, 5.663, 6.202], [5.164, 0.936, 6.742], [4.386, 11.164, 2.284], [8.24, 2.646, 3.828], [9.893, 4.755, 7.444], [0.356, 9.58, 9.07], [4.528, 3.44, 7.792], [6.458, 0.821, 4.565], [0.618, 8.389, 4.65], [5.846, 1.541, 9.103], [1.083, 5.337, 10.743], [11.147, 6.481, 2.928], [3.756, 6.859, 3.763], [10.487, 3.856, 9.795], [8.413, 6.33, 9.573], [8.953, 10.988, 1.397], [3.94, 8.662, 1.892], [10.233, 3.914, 4.972], [1.5, 2.85, 9.915], [11.364, 0.905, 0.781], [5.862, 9.411, 3.551], [6.973, 1.149, 1.978], [9.787, 2.15, 7.883], [6.257, 10.281, 9.654], [11.175, 10.541, 2.804], [2.615, 10.153, 4.522], [9.461, 8.379, 2.234], [6.198, 5.608, 3.765], [4.912, 0.461, 11.264], [1.182, 10.076, 6.685], [6.095, 5.55, 7.844], [7.337, 7.765, 4.852], [10.746, 2.266, 3.01], [3.25, 1.578, 3.938], [1.599, 5.954, 4.845], [10.514, 6.456, 5.515], [10.212, 11.01, 7.364], [3.808, 4.196, 3.544], [0.85, 0.647, 8.558], [6.229, 9.674, 0.982], [9.943, 1.325, 5.368], [9.418, 6.296, 0.698], [8.6, 6.061, 3.133], [8.418, 10.113, 4.102], [7.544, 0.787, 10.863], [8.224, 8.516, 10.952], [2.06, 11.321, 1.858], [6.523, 10.065, 5.962], [3.266, 1.372, 8.514], [7.833, 0.764, 6.86], [9.126, 2.222, 0.93], [1.763, 7.861, 10.538], [4.975, 6.327, 1.357], [2.322, 0.521, 10.801], [6.109, 5.072, 10.66], [0.421, 9.743, 0.322], [2.797, 8.009, 5.995], [5.569, 7.644, 10.465], [5.66, 2.883, 3.238], [8.12, 5.395, 5.604]], "Si": [[9.14, 7.189, 10.756], [3.044, 6.605, 5.221], [9.698, 6.83, 2.222], [0.457, 3.863, 10.639], [0.417, 8.76, 10.439], [0.269, 6.815, 4.435], [3.739, 7.07, 2.158], [5.352, 4.325, 4.117], [6.496, 0.278, 6.097], [9.441, 0.941, 6.871], [6.947, 1.793, 3.421], [5.058, 4.694, 6.932], [7.583, 6.267, 4.345], [1.97, 1.366, 9.462], [5.155, 9.704, 2.162], [10.676, 2.228, 1.387], [0.477, 10.917, 1.428], [3.878, 2.659, 2.971], [5.083, 6.241, 11.125], [9.542, 3.601, 8.526], [1.78, 9.192, 5.476], [6.122, 0.42, 10.217], [7.104, 9.353, 4.601], [0.308, 10.67, 7.904], [8.195, 0.88, 0.922], [9.696, 5.126, 5.9], [9.811, 2.524, 4.296], [2.173, 6.431, 11.161], [4.702, 1.838, 8.01]]}}, "run_times": ["melt and quench on the learned potential PET-MAD-S 1.6 (with VASP's single points, to correct its pressure), 6 runs (98 to 101 atoms): 3,174 to 8,170 s each on 4 vCPUs (AMD EPYC, Intel Xeon).", "r²SCAN+rVV10 relaxation in VASP, 6 runs (98 to 101 atoms): 516 to 786 s each on 16 vCPUs (AMD EPYC, Intel Xeon).", "r²SCAN response to a field in VASP, 4 runs (98 to 101 atoms): 1,620 to 2,289 s each on 16 vCPUs (AMD EPYC).", "r²SCAN response to a field in VASP (again, by damped steps, as the Born charges had missed their sum rule), 4 runs (98 to 101 atoms): 1,505 to 3,123 s each on 16 vCPUs (AMD EPYC, Intel Xeon).", "r²SCAN+rVV10 force constants in VASP, 4 runs (98 to 101 atoms): 1,003 to 2,159 s each on 16 vCPUs (AMD EPYC, Intel Xeon).", "r²SCAN+rVV10 elastic constants in VASP, 6 runs (98 to 101 atoms): 1,408 to 2,222 s each on 16 vCPUs (AMD EPYC, Intel Xeon).", "HSE06 levels in VASP, 4 runs (98 to 101 atoms): 197 to 298 s each on 16 vCPUs (AMD EPYC, Intel Xeon).", "r²SCAN optical spectrum in VASP, 4 runs (98 to 101 atoms): 548 to 742 s each on 16 vCPUs (AMD EPYC, Intel Xeon)."]}